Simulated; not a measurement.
{"formula": "Y2Fe2Rh3B4", "space_group": "Fmmm", "property": "plasma frequency and Fermi velocity", "method": {"name": "r²SCAN", "program": "The DFT code and BoltzTraP2 26.3.1", "known_error": "In our tests on 28 metals, its plasma frequencies missed the measured ones by 13% in the median and were mostly too high, most of all in the magnets Fe and FeSn, at 1.7 and 2.6 times the measured."}, "notes": ["BoltzTraP2 interpolated the bands from 6203 irreducible k-points. The sums over the Fermi surface are at 300 K, without spin–orbit coupling. The plasma frequency is Drude's, unscreened. All electrons are taken to have one mean free path λ, which isn't calculated. Correlations that make electrons heavier are left out.", "These are the figures of the magnetic order that is given, and can change much with that order.", "The remaining notes are on the crystal's structure and ground state.", "r²SCAN puts the magnetic metals Cr, Fe and Co too low in energy beside many of their compounds, so one that has been made can seem unstable, most of all where that element is among its competing phases.", "r²SCAN can give a metal moments that are too large, or that the real one lacks, and can choose the wrong order."], "structure": {"cell": {"a": 5.299, "b": 9.724, "c": 11.282}, "sites": [["Y", "8i", 0, 0, 0.3563], ["Fe", "8e", 0.25, 0.25, 0], ["Rh", "4a", 0, 0, 0], ["Rh", "8f", 0.25, 0.25, 0.25], ["B", "16m", 0, 0.1635, 0.1262]], "relaxed_in": "r²SCAN", "starting_structure": "a calculated one from the Open Quantum Materials Database"}, "values": {"plasma_frequency_eV": 2.3, "rms_fermi_velocity_1e5_m_per_s": 2.72, "resistivity_times_mean_free_path_1e-16_ohm_m2": 28.4, "lowest_plasma_frequency_eV": 1.97, "highest_plasma_frequency_eV": 2.7, "resistivity_times_mean_free_path_along_best_axis_1e-16_ohm_m2": 20.0, "resistivity_times_mean_free_path_along_worst_axis_1e-16_ohm_m2": 37.9}, "ground_state": {"method": "r²SCAN", "program": "dft", "energy_above_hull_meV_per_atom": 74, "magnetic_order": "antiferromagnetic"}, "notes_on_the_results": {"notes": ["The plasma frequency is 2.70 eV along c, 2.16 along b and 1.97 along a, with a root mean square of 2.30. On their own k-mesh, these sums have 0.36 states per eV and atom at the Fermi level.", "The resistivity times λ is 20.0 × 10⁻¹⁶ Ω m² along c, 34.1 along b and 37.9 along a, with a harmonic mean of 28.4."]}, "run_times": {"this_property": ["r²SCAN single point with band energies, 32 runs (22 atoms, 384 k-points, spin-polarised): from 53 s (bands at 414 k-points) to 4.0 min (bands at 383 k-points) on 16 vCPUs, summing to 52 min.", "BoltzTraP2, band interpolation and Boltzmann transport, 5 runs (22 atoms, 18 bands): from 3 s (56 irreducible k-points) to 35 s (2,294 irreducible k-points) on 4 vCPUs (AMD EPYC), summing to 50 s.", "BoltzTraP2, band interpolation and Boltzmann transport (22 atoms, 18 bands, 6,203 irreducible k-points): 2.2 min on 32 vCPUs (Intel Xeon).", "Together these used 15 vCPU-hours."]}}